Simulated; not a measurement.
{"formula": "Ac2TcO5", "space_group": "I4/m", "property": "refractive index and optical absorption", "method": {"name": "r²SCAN by independent particles, moved to HSE06's gap, without excitons, local fields, phonons or spin–orbit coupling", "program": "dft", "known_error": "In our tests on 54 crystals with direct gaps over 1.2 eV, it missed the refractive index measured below the gap by 3% on average, while Abbe numbers were about a quarter too high, and absorption near the edge was often only half the measured."}, "notes": ["The onsets share the error of HSE06's gap. In our tests on 150 semiconductors to which it gave 1 to 4 eV, HSE06 missed the measured gap by 0.3 eV on average, and was up to about 1 eV too narrow in ionic ones.", "Coordinates of k are in the reciprocal axes of the conventional cell."], "structure": {"cell": {"a": 9.183, "c": 6.141}, "sites": [["Ac", "8h", 0.1059, 0.3142, 0], ["Tc", "4e", 0, 0, 0.3209], ["O", "4d", 0, 0.5, 0.25], ["O", "16i", 0.0919, 0.818, 0.2495]], "relaxed_in": "r²SCAN", "starting_structure": "a guess, made by putting other elements into another crystal's structure, and relaxing or resizing it with learned potentials"}, "values": {"refractive_index_at_long_wavelengths": 2.35, "electronic_permittivity": 5.51, "refractive_index_at_589_nm": 2.61, "refractive_index_at_589_nm_by_polarisation": {"across c": 2.64, "along c": 2.57}, "birefringence_at_long_wavelengths": 0.129, "birefringence_at_589_nm": 0.061, "abbe_number": null, "onset_of_direct_absorption_at_1_per_μm_eV": 1.96, "onset_above_band_gap_eV": 0.05, "onset_of_direct_absorption_at_10_per_μm_eV": 3.21, "direct_absorption_at_589_nm_per_μm": 4.5, "efficiency_of_an_ideal_solar_cell_0.5_μm_thick_by_direct_absorption_percent": 19.5}, "ground_state": {"method": "r²SCAN", "program": "dft", "energy_above_hull_meV_per_atom": 0, "magnetic_order": "none"}, "notes_on_the_results": {"notes": ["Every transition is moved up by 0.94 eV, which makes the least direct gap 1.96 eV, as in HSE06. The band gap in HSE06 is 1.92 eV, and without phonons nothing is absorbed between the two.", "The transition across r²SCAN's least direct gap, at a point near k = (0.47, 0.51, 0.44), is forbidden or nearly so: its Kane energy 2|p|²/m is under 0.01 eV. The first transition at that point whose mean Kane energy is 1 eV or more lies 1.58 eV higher.", "Up to 9 eV, the mean ε₂, smoothed by 0.1 eV, has peaks of 1.1 at 2.2 eV, 10 at 3.6 eV, 4.9 at 5.4 eV and 4.8 at 8.8 eV.", "Light of 589 nm lies above the direct gap, so the index there is the real part of a complex one, which we haven't tested and which can change fast with the wavelength. The mean index doesn't rise from 656 nm to 486, where it is 2.58 and 2.57, so it has no Abbe number.", "Sunlight (AM1.5G) offers 16.6 mA/cm² above the band gap of 1.92 eV, of which a film 500 nm thick on a mirror, with no reflection at its front, absorbs 13.2. With only the radiative loss of a perfect absorber with that gap, a film's efficiency would be 19.5%.", "The remaining notes are on the crystal's structure and ground state.", "At its size, the gap in r²SCAN is typically 20 to 40% too narrow, by our tests, and can be under half the real one."]}, "run_times": {"this_property": ["HSE06 single point with band energies (16 atoms, 81 k-points, bands at 9 k-points): 46 s on 32 vCPUs (Intel Xeon).", "r²SCAN single point with independent-particle optics, 2 runs (16 atoms, 160 k-points): 64 s (1 k-point for the optics, 80 empty bands) and 18 min (112 empty bands, k·p interpolation between the k-points) on 4 vCPUs (Intel Xeon).", "Together these used 99 vCPU-minutes."]}}